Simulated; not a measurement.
{"formula": "Li2PuCl6", "space_group": "P4_2/mnm", "property": "relaxed structure and formation energy", "method": {"name": "r²SCAN", "program": "dft", "known_error": "On compounds of Pa to Cm in our tests, with or without rVV10, it missed over 50 measured formation enthalpies by 0.07 to 0.08 eV per atom and 147 volumes by 2.2% on average."}, "notes": ["A learned potential took the relaxation's first steps, and DFT finished it. No distortion of lower symmetry was looked for, except any that an order of spins or orbitals brings, so the crystal may be unstable against one.", "The values with spin–orbit coupling rest on a further run, with no atom moved and the spins started along c. All the others leave it out. With Pa to Cm we haven't tested the coupling's effect on the formation energy against measurement, and it can differ much between functionals and between programs.", "The hull is built from a list of measured and predicted phases of these elements, in the same method. Most of those were relaxed by a learned potential and then loosely by DFT, which in a few left the potential's cell as it was.", "In our tests the cohesive energies of Th to Cm missed by up to 1 eV per atom.", "The density takes Pu's mass number as 244.", "A label such as Cl1 counts that element's sites, in the structure's order.", "The formation energy is relative to bcc Li, distorted δ-Pu (not its usual form, antiferromagnetic in r²SCAN, unlike the real metal) and Cl₂ molecules.", "A partly filled 5f shell has several states in r²SCAN, and a calculation can end in one that is up to 0.1 eV per atom above the lowest, with another gap and another ranking of the magnetic orders.", "The moments on plutonium are the spins alone, without the orbital moment, which opposes the spin and is usually as large or larger. The real moments on plutonium, and their order, may be quite different, or they may vanish.", "Plutonium has no stable isotope, so this crystal is radioactive.", "r²SCAN can choose the wrong magnetic order, or give one to a crystal that really has none."], "caution": "Some of these results are doubtful; see the notes after them.", "values": {"formation_energy_eV_per_atom": -2.079, "energy_above_hull_meV_per_atom": 1, "cohesive_energy_eV_per_atom": 3.65, "band_gap_eV": 1.11, "gap_is_direct": false, "least_direct_gap_eV": 1.15, "density_g_per_cm3": 3.59, "volume_Å3_per_atom": 24.22, "magnetic_order": "ferromagnetic", "kind_of_order_is_decided_in_this_method": false, "net_moment_μB_per_formula_unit": 4.0, "formation_energy_with_spin_orbit_eV_per_atom": -2.095, "band_gap_with_spin_orbit_eV": 1.19, "dimensions_of_bonding": 3, "is_polar": false, "nearest_neighbours_Å": {"Li–Cl": 2.55, "Pu–Cl": 2.6}, "neighbours": {"Li": "6 Cl (2 at 2.55, 2 at 2.58 and 2 at 2.64 Å) [LiCl₆ octahedron, angles 84 to 96°]", "Pu": "6 Cl (4 at 2.60 and 2 at 2.63 Å) [PuCl₆ octahedron, angles 82 to 98°]", "Cl1": "2 Li at 2.58 Å and 1 Pu at 2.63 Å", "Cl2": "2 Li at 2.55 and 2.64 Å and 1 Pu at 2.60 Å"}, "shortest_distances_of_other_pairs_Å": {"Li–Li": 3.83, "Li–Pu": 3.85}, "lowest_mixture_of_other_formulas": [{"formula": "PuCl4", "space_group": "C2/c", "share_of_atoms": 0.556, "formation_energy_eV_per_atom": -2.087, "structure_is_by_analogy": true}, {"formula": "LiCl", "space_group": "Fm-3m", "share_of_atoms": 0.444, "formation_energy_eV_per_atom": -2.071, "structure_is_from": "the Materials Project"}], "energy_above_that_mixture_meV_per_atom": 1}, "structure": {"cell": {"a": 6.149, "c": 11.531}, "sites": [["Li", "4e", 0, 0, 0.3338], ["Pu", "2a", 0, 0, 0], ["Cl", "4f", 0.302, 0.302, 0], ["Cl", "8j", 0.3033, 0.3033, 0.3299]], "relaxed_in": "r²SCAN", "before_relaxation": {"source": "a calculated one from the Alexandria database", "space_group": "P4_2/mnm", "cell": {"a": 6.221, "c": 11.528}, "sites": [["Li", "4e", 0, 0, 0.3337], ["Pu", "2a", 0, 0, 0], ["Cl", "4f", 0.2987, 0.2987, 0], ["Cl", "8j", 0.3021, 0.3021, 0.3324]]}}, "notes_on_the_results": {"notes": ["The lowest orders that were compared lie within 1 meV per magnetic atom of each other, so in this method the crystal would order only below about 10 K, if at all, unless other pairs of spins couple more strongly.", "Through its 6 Cl, Li shares edges with 1 Li and 1 Pu, and corners with 4 Li (Li–Cl–Li 133°) and 4 Pu. Through its 6 Cl, Pu shares edges with 2 Li, and corners with 8 Li.", "Another structure of this formula, one built by analogy with a form of Li₂UCl₆, in space group P-31m, lies 2 meV per atom above the crystal, which counts as a tie, and its volume is about 4% smaller.", "The relaxed crystal is itself among the listed phases, one from Alexandria.", "The magnetic order is undecided, since the lowest states are too close to rank with confidence.", "The band gap is indirect, from Z to a point near k = (0.26, 0.26, 0.5). Both edges of the gap belong to the majority spin. The least direct gap within one spin lies at a point near k = (0.21, 0.21, 0.5). r²SCAN puts the filled 5f levels of plutonium too high and the empty ones too low, so the real gap may be much wider than r²SCAN's, as it was by 1.5 to 2 eV in our tests of three dioxides. Here k is in the reciprocal axes of the conventional cell."]}, "run_times": {"relaxation_and_ground_state": ["The learned potential PET-OMat, first guess at the structure, which DFT may not use (18 atoms): 12 s on 4 vCPUs (AMD EPYC).", "r²SCAN single point, 4 runs (18 atoms, spin-polarised): from 47 s (36 k-points, light settings) to 78 s (32 k-points) on 4 vCPUs (Intel Xeon), summing to 4.1 min.", "r²SCAN single point, 6 runs (spin-polarised): from 22 s (36 atoms, 18 k-points, light settings) to 66 s (36 atoms, 50 k-points) on 16 vCPUs, summing to 3.6 min.", "r²SCAN relaxation (18 atoms, 32 k-points, spin-polarised, 5 steps): 35 s on 16 vCPUs (AMD EPYC).", "r²SCAN single point with band energies, 4 runs (18 atoms, spin-polarised): from 18 s (100 k-points, bands at 10 k-points) to 46 s (100 k-points, bands at 24 k-points) on 16 vCPUs, summing to 1.8 min.", "r²SCAN+SOC single point with band energies (18 atoms, 16 k-points, bands at 15 k-points): 80 s on 16 vCPUs (AMD EPYC).", "Together these used 2.2 vCPU-hours."]}}